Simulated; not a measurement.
{"formula": "SnTe", "space_group": "Fm-3m", "property": "core-level shift in X-ray photoemission", "of": {"line": "Sn 3d", "reference": "white tin, in space group 141"}, "method": {"name": "r²SCAN without spin–orbit coupling, with a core electron lifted to the Fermi level on one atom in a supercell of 32 atoms, and the valence electrons relaxed (ΔSCF). Our own script subtracts the reference crystal's result", "program": "VASP 6.6.1", "known_error": "In our tests on 43 lines of metals it missed the measured shifts by 0.3 eV on average, and Pd's and Pt's in intermetallics were about 0.6 too high."}, "notes": ["A positive shift is a higher binding energy than the reference's. The initial-state part is from the level's depth in the ground state, and the screening part is positive where the hole is screened less well than in the reference. Satellites, vibrations and surfaces are left out.", "The level's depth is from the crystal's own cell, and the screening part from two runs of the supercell with the same settings, with the hole and without. There the hole's atom is a species of its own, and the others may have softer PAW files.", "The reference was calculated at its measured structure.", "The remaining notes are on the crystal's structure and ground state.", "The ground state's two gaps alone don't show whether spin–orbit coupling has inverted the bands."], "caution": "The crystal's structure or ground state is in some doubt; see the notes after the results.", "structure": {"cell": {"a": 6.328}, "sites": [["Sn", "4a", 0, 0, 0], ["Te", "4b", 0.5, 0.5, 0.5]], "relaxed_in": "r²SCAN+rVV10", "starting_structure": "a measured one from the Crystallography Open Database"}, "values": {"binding_energy_from_the_fermi_level_eV": 486.0, "binding_energy_shift_eV": 1.1, "initial_state_part_eV": 0.72, "screening_part_eV": 0.38, "counted_from": "the Fermi level", "reference_counted_from": "the Fermi level"}, "ground_state": {"method": "r²SCAN+rVV10", "program": "our DFT code", "energy_above_hull_meV_per_atom": 0, "magnetic_order": "none"}, "notes_on_the_results": {"notes": ["Its levels on this mesh of k-points leave a gap of 0.3 eV, in whose middle the Fermi level is taken to lie.", "The remaining notes are on the crystal's structure and ground state.", "The ground state's bands, in r²SCAN+rVV10, touch or overlap only slightly, and that functional can close a real gap."]}, "run_times": {"this_property": ["VASP, r²SCAN ground state with its core levels, 2 runs (2 atoms): 19 s (15×15×15 k-mesh) and 51 s (4,320 k-points) on 16 vCPUs (AMD EPYC).", "VASP, r²SCAN ΔSCF core-level binding energy from a ground state and a core-hole run, 2 runs (32 atoms, 3×3×3 k-mesh): 99 s to 2.8 min each on 16 vCPUs (AMD EPYC).", "Together these used 90 vCPU-minutes.", "Its runs, timed or not, include those on its reference."]}}